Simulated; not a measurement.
{"formula": "Ta3VMo2", "space_group": "P4/mmm", "property": "magnetic ground state among collinear orders", "method": {"name": "r²SCAN", "program": "dft", "known_error": "On metals of V to Ni other than oxides and halides in our tests, it told rightly whether a magnet has a net moment or is an antiferromagnet in 82 of 96, made strong magnets' net moments 14% too large on average, and gave moments to 13 of 22 that have no magnetic order. Its competing phases and elements may have used any of our builds. Put on one zero, their energies agreed within 0.13 meV per atom in nine of ten, but about one magnetic run in fifty ended in another state."}, "notes": ["The moments are spins alone, and a site's is that within a sphere whose radius is about 0.4 of its atom's shortest bond.", "The values with spin–orbit coupling rest on a further run, with no atom moved and the spins started along c. All the others leave it out.", "Plain r²SCAN's moments in the antiferromagnetic metals that we tested were about right where the measured ones are large, but 1 to 2 μB too high where those are about 2 μB or less. Plain r²SCAN also gives moments, small or large, to many metals that have no magnetic order."], "caution": "Some of these results are doubtful; see the notes after them.", "structure": {"cell": {"a": 3.217, "c": 9.584}, "sites": [["Ta", "1a", 0, 0, 0], ["Ta", "2g", 0, 0, 0.3317], ["V", "1d", 0.5, 0.5, 0.5], ["Mo", "2h", 0.5, 0.5, 0.1695]], "relaxed_in": "r²SCAN", "starting_structure": "a calculated one from the Alexandria database"}, "values": {"magnetic_order": "antiferromagnetic", "kind_of_order_is_decided_in_this_method": true, "net_moment_μB_per_formula_unit": 0.0, "site_moments_μB": {"V": [1.55, -1.55]}, "with_spin_orbit": {"sizes_of_spin_moments_μB": {"V": 1.56}}, "without_it_on_the_same_k_points": {"sizes_of_spin_moments_μB": {"V": 1.57}}, "list_of_orders": [{"order": "the ground state's order (spins opposed in all of the V–V pairs at 3.21 Å, none at 4.54 Å and all at 9.56 Å)", "energy_meV_per_magnetic_atom": -49}, {"order": "spins opposed in 3/4 of the V–V pairs at 3.21 Å, half at 4.54 Å and none at 9.56 Å", "energy_meV_per_magnetic_atom": -49}, {"order": "spins opposed in half of the V–V pairs at 3.21 Å, half at 4.54 Å and none at 9.56 Å (1.2 μB on V)", "energy_meV_per_magnetic_atom": -41}, {"order": "spins opposed in all of the V–V pairs at 3.21 Å, none at 4.54 Å and half at 9.56 Å", "energy_meV_per_magnetic_atom": -41}, {"order": "parallel spins (0.9 μB on V)", "energy_meV_per_magnetic_atom": 0}]}, "ground_state": {"method": "r²SCAN", "program": "dft", "energy_above_hull_meV_per_atom": 44}, "notes_on_the_results": {"notes": ["By their coarse meshes of k-points, the list's energies can be several meV off.", "Spins are opposed in all of the V–V pairs at 3.22 Å and in none at 4.55 Å. The spins form alternating (111) layers, 2.2 Å apart.", "This is the lowest state found from 11 collinear starts. The list's distances and energies, per V, are from rougher runs with fewer k-points, on the structure relaxed from parallel spins. With the two compared states relaxed and with the full k-points, this state lies 58 meV per V below parallel spins. The list leaves out further states, from −41 up.", "By our own fit to the orders' energies, the couplings compete. So a non-collinear order, which this search leaves out, may be lower."]}}